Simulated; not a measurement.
{"formula": "Cs2TeO2F4", "space_group": "C2/m", "property": "electric field gradients and quadrupole couplings", "method": {"name": "r²SCAN", "program": "dft", "known_error": "In our tests on 74 crystals, 83 quadrupole couplings of various elements lay typically 10% from the measured ones, and within 25% four times in five, though small ones can be far off."}, "notes": ["The gradients are for atoms at rest. Vzz is the tensor's principal value of largest size. A coupling is the size of eQVzz/h, for the isotope's tabulated quadrupole moment Q (Stone, IAEA, INDC(NDS)-0833, 2021).", "Spin–orbit coupling is left out, which can move the gradients at and beside Te. In our tests it moved some heavy elements' by next to nothing, and Bi's in Bi₂Se₃ by over half.", "The remaining notes are on the crystal's structure and ground state.", "The gap in r²SCAN is typically 20 to 30% too narrow, by our tests."], "values": {"sites": {"Cs": {"Vzz_1e21_V_per_m2": 2.56, "asymmetry": 0.46, "isotope": "133Cs", "quadrupole_coupling_size_MHz": 0.212, "highest_NQR_line_MHz": 0.044}, "Te": {"Vzz_1e21_V_per_m2": -51.5, "asymmetry": 0.02}, "O": {"Vzz_1e21_V_per_m2": 18.0, "asymmetry": 0.0, "Vzz_axis": "towards a neighbouring Te", "isotope": "17O", "quadrupole_coupling_size_MHz": 11.1, "highest_NQR_line_MHz": 3.34}, "F": {"Vzz_1e21_V_per_m2": 14.2, "asymmetry": 0.21}}}, "structure": {"cell": {"a": 10.972, "b": 6.29, "c": 5.059, "beta": 92.74}, "sites": [["Cs", "4i", 0.3234, 0, 0.6924], ["Te", "2a", 0, 0, 0], ["O", "4i", 0.1433, 0, 0.19], ["F", "8j", 0.0637, 0.2249, 0.7773]], "relaxed_in": "r²SCAN", "starting_structure": "a calculated one, made by putting other elements into a structure from the Materials Project or the Crystallography Open Database and relaxing it with the learned potential PET-OMat"}, "ground_state": {"method": "r²SCAN", "program": "dft", "energy_above_hull_meV_per_atom": 0, "magnetic_order": "none"}, "notes_on_the_results": {"notes": ["By Löwdin's projections, O's p orbital along the axis of Vzz holds 1.36 electrons, and the two across it 1.80 each on average. These counts move charge from anions to cations, so they compare only between sites with like neighbours, and to about 0.03 electron. In our tests such counts followed large changes of a gradient, but not always those of about 10%."]}, "run_times": {"this_property": ["r²SCAN single point with electric field gradients (9 atoms, 240 k-points): 6 s on 4 vCPUs (AMD EPYC).", "r²SCAN single point (9 atoms, 240 k-points): 9 s on 4 vCPUs (AMD EPYC).", "Together these used 60 vCPU-seconds."]}}